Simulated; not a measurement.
{"formula": "Ba2MoO5", "space_group": "I4mm", "property": "relaxed structure and formation energy", "method": {"name": "r²SCAN", "program": "dft", "known_error": "On oxides and halides in our tests, it missed measured formation enthalpies by 0.07 eV per atom and volumes by 1% on average. Its competing phases and elements may have used any of our builds. Put on one zero, their energies agreed within 0.13 meV per atom in nine of ten, but about one magnetic run in fifty ended in another state."}, "notes": ["A learned potential took the relaxation's first steps, and DFT finished it. No distortion of lower symmetry was looked for, except any that an order of spins or orbitals brings, so the crystal may be unstable against one.", "The hull is built from a list of measured and predicted phases of these elements, in the same method. Most of those were relaxed by a learned potential and then loosely by DFT, which in a few left the potential's cell as it was.", "In our tests the cohesive energies of 22 transition metals missed by 0.4 eV per atom on average, and a compound carries its elements' errors in proportion.", "A label such as O1 counts that element's sites, in the structure's order.", "The formation energy is relative to bcc Ba, bcc Mo and O₂ molecules.", "In a wide-gap oxide of Ti, V, Nb, Ta, Mo or W, the gap in r²SCAN is typically 0 to 15% below the measured edge of absorption, by our tests."], "caution": "Some of these results are doubtful; see the notes after them.", "structure": {"cell": {"a": 6.161, "c": 7.734}, "sites": [["Ba", "4b", 0, 0.5, 0], ["Mo", "2a", 0, 0, 0.254], ["O", "2a", 0, 0, 0.4802], ["O", "8c", 0.2087, 0.2087, 0.1916]], "relaxed_in": "r²SCAN", "before_relaxation": {"source": "a calculated one from the Alexandria database", "space_group": "I4mm", "cell": {"a": 6.261, "c": 7.966}, "sites": [["Ba", "4b", 0, 0.5, 0], ["Mo", "2a", 0, 0, 0.2453], ["O", "2a", 0, 0, 0.469], ["O", "8c", 0.209, 0.209, 0.1838]]}}, "values": {"formation_energy_eV_per_atom": -2.727, "energy_above_hull_meV_per_atom": 96, "cohesive_energy_eV_per_atom": 5.72, "band_gap_eV": 3.4, "gap_is_direct": false, "least_direct_gap_eV": 3.49, "density_g_per_cm3": 5.1, "volume_Å3_per_atom": 18.35, "magnetic_order": "none", "dimensions_of_bonding": 3, "is_polar": true, "nearest_neighbours_Å": {"Mo–O": 1.75, "Ba–O": 2.66}, "neighbours": {"Ba": "10 O (4 at 2.66, 2 at 3.08 and 4 at 3.25 Å)", "Mo": "5 O (1 at 1.75 and 4 at 1.88 Å) [MoO₅ square pyramid]", "O1": "1 Mo at 1.75 Å and 4 Ba at 3.08 Å", "O2": "1 Mo at 1.88 Å and 4 Ba (2 at 2.66 and 2 at 3.25 Å)"}, "shortest_distances_of_other_pairs_Å": {"Ba–Mo": 3.62, "Ba–Ba": 3.87}, "lowest_mixture_of_other_formulas": [{"formula": "Ba3Mo2O9", "space_group": "R-3c", "share_of_atoms": 0.583, "formation_energy_eV_per_atom": -2.788, "structure_is_by_analogy": true}, {"formula": "Ba3MoO6", "space_group": "P2_1/c", "share_of_atoms": 0.417, "formation_energy_eV_per_atom": -2.787, "structure_is_from": "Alexandria"}], "energy_above_that_mixture_meV_per_atom": 61}, "notes_on_the_results": {"notes": ["In a separate calculation of its elastic constants at 0 K, a strain lowered the structure's energy, so it came out mechanically unstable. These values are for it undistorted.", "Through its 10 O, Ba shares faces with 6 Ba and 2 Mo, edges with 2 Mo, and corners with 10 Ba. Through its 5 O, Mo shares faces with 4 Ba, and edges with 4 Ba.", "The crystal lies 96 meV per atom above another structure of this formula, one built by analogy with a form of Ba₂IrO₅, in space group Pna2_1. That structure has a formation energy of −2.823 eV per atom and 15.5 Å³ per atom, and is listed with 32 atoms in its primitive cell. On its own mesh of k-points, that structure's gap is 3.1 eV in r²SCAN.", "No moments survive from a start with parallel spins.", "The band gap is indirect, from Γ to the zone-boundary point k = (0, 0, 1). The least direct gap lies at the zone-boundary point k = (0, 0, 1). Here k is in the reciprocal axes of the conventional cell."]}, "run_times": {"relaxation_and_ground_state": ["The learned potential PET-MAD, first guess at the structure, which DFT may not use (8 atoms): 17 s on 4 vCPUs (Intel Xeon).", "r²SCAN single point, 2 runs (8 atoms): 8 s (75 k-points, spin-polarised) and 9 s (7×7×7 k-mesh) on 4 vCPUs (AMD EPYC).", "r²SCAN relaxation (8 atoms, 75 k-points, 7 steps): 13 s on 4 vCPUs (AMD EPYC).", "r²SCAN single point with band energies, 2 runs (8 atoms, 75 k-points): 9 s (bands at 25 k-points) and 12 s (bands at 60 k-points) on 4 vCPUs (AMD EPYC).", "Together these used 4.5 vCPU-minutes."]}}